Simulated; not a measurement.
{"formula": "Lu4Ru7Ge6", "space_group": "Im-3m", "property": "Bader charges", "method": {"name": "r²SCAN, with Bader's analysis of the density", "program": "our DFT code", "known_error": "In our tests on over 100 crystals, our DFT code's and VASP's mean charges of an element differed by 0.01 e in the median, and by about 0.3 e at most, in perchlorates, where our DFT code's match a calculation with all the electrons."}, "notes": ["A Bader charge is not an oxidation state: in a salt it's usually smaller, and in an alloy it also counts how the atoms share the space.", "Our own script averages the atoms' charges, and gives any maximum of the density on a bond between two like atoms of a non-metal or metalloid to those atoms.", "Electrons between the atoms, as in an electride, count as an atom's unless the density has a maximum there."], "structure": {"cell": {"a": 8.239}, "sites": [["Lu", "8c", 0.25, 0.25, 0.25], ["Ru", "2a", 0, 0, 0], ["Ru", "12d", 0.25, 0, 0.5], ["Ge", "12e", 0.3143, 0, 0]], "relaxed_in": "r²SCAN", "starting_structure": "a measured one from the Crystallography Open Database"}, "values": {"mean_charges_e": {"Lu": 1.67, "Ru": -0.62, "Ge": -0.39}, "mean_basin_volumes_Å3": {"Lu": 13.2, "Ru": 17.9, "Ge": 16.9}}, "ground_state": {"method": "r²SCAN", "program": "our DFT code", "energy_above_hull_meV_per_atom": 3, "magnetic_order": "none"}, "run_times": {"this_property": ["Our DFT code, r²SCAN single point with Bader charges (17 atoms, 7×7×7 k-mesh): 33 s on 4 vCPUs (AMD EPYC)."]}}